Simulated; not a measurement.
{"formula": "MgZn3Te4", "space_group": "I-42m", "property": "shifts of the vibrations at Γ with pressure", "method": {"name": "harmonic modes at Γ, from force constants by displacements in r²SCAN+rVV10, in cells with 2% less and more volume, with the shape and atoms relaxed", "program": "The DFT code, with our own scripts for the modes and their slopes", "known_error": "In our tests on 14 insulators without moments, half of 62 measured slopes, all under 10 cm⁻¹ per GPa, were met within 0.4, and nine in ten within 1.1."}, "notes": ["A Grüneisen parameter is −d ln ν/d ln V, and a slope is that times the frequency over the bulk modulus, both at zero pressure and 0 K.", "In our tests, two codes' Grüneisen parameters differed by up to 0.15 for lines above 170 cm⁻¹, and mostly by up to 0.4 for those from 90 to 150, and none under 90 was compared. For a line near 90 cm⁻¹ that pressure softens fast, they were −5.9 and −4.4.", "Polar modes are taken at their transverse frequencies.", "The values leave out spin–orbit coupling.", "The remaining notes are on the crystal's structure and ground state.", "The gap in r²SCAN+rVV10 is typically 20 to 30% too narrow, by our tests.", "With spin–orbit coupling a gap in r²SCAN+rVV10 is usually too narrow, so it needn't be nearer the real one than the gap without."], "values": {"highest_mode_slope_cm-1_per_GPa": 8.4, "highest_mode_gruneisen_parameter": 1.53, "least_gruneisen_parameter_of_modes_from_50_cm-1": -1.9, "modes": [{"frequency_cm-1": 55, "symmetry": "E", "allowed_in": "Raman and infrared", "gruneisen_parameter": -1.9, "slope_cm-1_per_GPa": -2.1, "kinetic_energy_and_motion": "Te 61%, Zn 34%"}, {"frequency_cm-1": 66, "symmetry": "B1", "allowed_in": "Raman", "gruneisen_parameter": -0.5, "slope_cm-1_per_GPa": -0.6, "kinetic_energy_and_motion": "Zn 55%, Te 45%"}, {"frequency_cm-1": 74, "symmetry": "B2", "allowed_in": "Raman and infrared", "gruneisen_parameter": -0.4, "slope_cm-1_per_GPa": -0.6, "kinetic_energy_and_motion": "Te 63%, Zn 26%"}, {"frequency_cm-1": 75, "symmetry": "E", "allowed_in": "Raman and infrared", "gruneisen_parameter": -0.6, "slope_cm-1_per_GPa": -0.9, "kinetic_energy_and_motion": "Te 63%, Zn 34%"}, {"frequency_cm-1": 127, "symmetry": "A1", "allowed_in": "Raman", "gruneisen_parameter": 1.2, "slope_cm-1_per_GPa": 3.3, "kinetic_energy_and_motion": "Te 100%"}, {"frequency_cm-1": 128, "symmetry": "A2", "allowed_in": "neither Raman nor infrared", "gruneisen_parameter": 1.4, "slope_cm-1_per_GPa": 3.8, "kinetic_energy_and_motion": "Te 100%"}, {"frequency_cm-1": 140, "symmetry": "A1", "allowed_in": "Raman", "gruneisen_parameter": 1.3, "slope_cm-1_per_GPa": 3.9, "kinetic_energy_and_motion": "Te 100%"}, {"frequency_cm-1": 165, "symmetry": "E", "allowed_in": "Raman and infrared", "gruneisen_parameter": 1.5, "slope_cm-1_per_GPa": 5.2, "kinetic_energy_and_motion": "Zn 87%; stretches Zn–Te"}, {"frequency_cm-1": 172, "symmetry": "E", "allowed_in": "Raman and infrared", "gruneisen_parameter": 2.06, "slope_cm-1_per_GPa": 7.3, "kinetic_energy_and_motion": "Zn 58%, Te 42%; stretches Zn–Te"}, {"frequency_cm-1": 173, "symmetry": "B1", "allowed_in": "Raman", "gruneisen_parameter": 2.09, "slope_cm-1_per_GPa": 7.5, "kinetic_energy_and_motion": "Te 55%, Zn 45%; stretches Zn–Te"}, {"frequency_cm-1": 175, "symmetry": "E", "allowed_in": "Raman and infrared", "gruneisen_parameter": 1.96, "slope_cm-1_per_GPa": 7.1, "kinetic_energy_and_motion": "Zn 60%, Te 40%; stretches Zn–Te"}, {"frequency_cm-1": 176, "symmetry": "B2", "allowed_in": "Raman and infrared", "gruneisen_parameter": 1.42, "slope_cm-1_per_GPa": 5.2, "kinetic_energy_and_motion": "Zn 79%, Te 21%; stretches Zn–Te"}, {"frequency_cm-1": 184, "symmetry": "B2", "allowed_in": "Raman and infrared", "gruneisen_parameter": 1.74, "slope_cm-1_per_GPa": 6.6, "kinetic_energy_and_motion": "Zn 65%, Te 35%; stretches Zn–Te"}, {"frequency_cm-1": 260, "symmetry": "E", "allowed_in": "Raman and infrared", "gruneisen_parameter": 1.61, "slope_cm-1_per_GPa": 8.7, "kinetic_energy_and_motion": "Mg 88%; stretches Mg–Te"}, {"frequency_cm-1": 265, "symmetry": "B2", "allowed_in": "Raman and infrared", "gruneisen_parameter": 1.53, "slope_cm-1_per_GPa": 8.4, "kinetic_energy_and_motion": "Mg 86%; stretches Mg–Te"}], "bulk_modulus_GPa": 48, "percent_change_of_axes_for_1_percent_of_volume": {"a": 0.34, "c": 0.33}}, "structure": {"cell": {"a": 6.179, "c": 12.318}, "sites": [["Mg", "2a", 0, 0, 0], ["Zn", "2b", 0, 0, 0.5], ["Zn", "4d", 0, 0.5, 0.25], ["Te", "8i", 0.2409, 0.2409, 0.3713]], "relaxed_in": "r²SCAN+rVV10", "starting_structure": "a calculated one from the Alexandria database"}, "ground_state": {"method": "r²SCAN+rVV10", "program": "dft", "energy_above_hull_meV_per_atom": 14, "magnetic_order": "none"}, "notes_on_the_results": {"notes": ["A separate calculation of its harmonic spectrum, by frozen waves, found no imaginary mode at its own wavevectors."]}, "run_times": {"this_property": ["r²SCAN+rVV10 relaxation in a fixed cell, 5 runs (8 atoms, 200 k-points): from 7 s (1 step) to 13 s (2 steps) on 16 vCPUs (AMD EPYC), summing to 45 s.", "r²SCAN+rVV10 finite-difference Γ-point phonons with their ground state, 3 runs (8 atoms, 75 k-points): 39 to 70 s each on 16 vCPUs (AMD EPYC), summing to 2.5 min.", "Together these used 53 vCPU-minutes."]}}